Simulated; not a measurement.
{"formula": "MgAu4Zn2In", "space_group": "R-3m", "property": "Mössbauer parameters", "of": {"nucleus": "197Au"}, "method": {"name": "r²SCAN", "program": "dft", "known_error": "Those of linear gold(I) were 11 to 38% too small, and those of square-planar gold(III) up to 1.9 mm/s off, most of all where the measured one is near zero."}, "notes": ["Spin–orbit coupling is left out, which can move the gradients at and beside Au and In. In our tests it moved some heavy elements' by next to nothing, and Bi's in Bi₂Se₃ by over half.", "The line was fitted to shifts from −1.47 to +2.45 mm/s, so one outside that range may be further off."], "caution": "Some of these results are doubtful; see the notes after them.", "structure": {"cell": {"a": 4.546, "c": 23.061}, "sites": [["Mg", "3a", 0, 0, 0], ["Au", "6c", 0, 0, 0.1191], ["Au", "6c", 0, 0, 0.3737], ["Zn", "6c", 0, 0, 0.2551], ["In", "3b", 0, 0, 0.5]], "relaxed_in": "r²SCAN", "starting_structure": "a calculated one from the Alexandria database"}, "values": {"sites": {"Au1": {"isomer_shift_mm_per_s": null, "quadrupole_splitting_mm_per_s": 0.54, "Vzz_1e21_V_per_m2": 5.1, "asymmetry": 0, "Vzz_axis": "along c (towards a neighbouring Mg)"}, "Au2": {"isomer_shift_mm_per_s": null, "quadrupole_splitting_mm_per_s": 0.08}}}, "ground_state": {"method": "r²SCAN", "program": "dft", "energy_above_hull_meV_per_atom": 58, "magnetic_order": "none"}, "notes_on_the_results": {"notes": ["The parameters are for atoms at rest. Velocities are for the γ ray of 77.3 keV. The splitting has the sign of eQVzz, for the ground level's tabulated quadrupole moment Q of +547 mb (Stone, IAEA, INDC(NDS)-0833, 2021). A site's number counts its element's sites in the structure's order.", "At Au1 the isomer shift comes out as +2.83 mm/s.", "At Au1, a coarser mesh of k-points changes the quadrupole splitting by 0.03 mm/s.", "At Au2 the isomer shift comes out as +2.69 mm/s.", "At Au2, a coarser mesh of k-points changes the quadrupole splitting by 0.04 mm/s.", "So its gradient, in 10²¹ V/m², isn't given as a value: Vzz = +0.73 along c (along its bonds to In and Zn) and η = 0.", "By Löwdin's projections in the DFT code, Au1's d orbitals hold 9.74 electrons, and dxy + dx²−y² − (dxz + dyz)/2 − dz² is −0.03, with z along the axis of Vzz; Au2's d orbitals hold 9.79 electrons, and dxy + dx²−y² − (dxz + dyz)/2 − dz² is +0.02, with z along the axis of Vzz. These counts move charge from anions to cations, so they compare only between sites with like neighbours, and to about 0.03 electron. A positive imbalance makes Vzz more positive, but uneven p orbitals, which aren't counted, often outweigh it.", "The isomer shift is against a source in Pt, from the density at the nucleus by a straight line that is fitted to the measured shifts of 12 sites. It misses those by nearly a fifth of their range, so the shift isn't given as a value."]}, "run_times": {"this_property": ["r²SCAN single point with electric field gradients (8 atoms, 2,916 k-points): 93 s on 4 vCPUs (Intel Xeon).", "r²SCAN single point with electric field gradients on a coarser k-mesh as a check (8 atoms, 1,372 k-points): 58 s on 4 vCPUs (Intel Xeon).", "r²SCAN single point (8 atoms, 864 k-points): 29 s on 4 vCPUs (AMD EPYC).", "Together these used 12 vCPU-minutes."]}}